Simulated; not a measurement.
{"formula": "BaSr2MgSi2O8", "space_group": "P-3m1", "property": "point defect", "of": {"defect": "P on Si's site"}, "method": {"name": "HSE06 supercell at one k-point, with the atoms held where r²SCAN left them after a search in PBEsol, and corrected for its size", "program": "VASP 6.6.1, with our DFT code for the band gap and the permittivities, and pydefect 0.10.1 for the correction", "known_error": "Twenty donors' levels were 0.13 eV from measured ones on average, but the eight deeper than 0.1 eV were 0.3 off and the worst 1.2."}, "notes": ["Charges from +1 to −1 were calculated, in a supercell of 84 atoms whose images lie 9.5 Å apart. There, at one mean-value k-point, away from Γ, VASP relaxed twelve defect structures with PBEsol, and then, with r²SCAN, the best at each charge that the defect held. A relaxation stops, often at its first step in the second functional, once it is predicted to gain under 4 meV more in the first or 8 meV in the second, and that gain is counted. One that runs out of steps may have up to 50 meV left. The size correction (after Kumagai and Oba) uses a static permittivity of 9.8 to 18.4 by axis.", "Only the nearest neighbours are listed, so longer bonds may be left out.", "The remaining notes are on the crystal's structure and ground state.", "The gap in r²SCAN is typically 20 to 30% too narrow, by our tests."], "caution": "Some of these results are doubtful; see the notes after them.", "structure": {"cell": {"a": 5.495, "c": 7.02}, "sites": [["Ba", "1a", 0, 0, 0], ["Sr", "2d", "1/3", "2/3", 0.3381], ["Mg", "1b", 0, 0, 0.5], ["Si", "2d", "1/3", "2/3", 0.7706], ["O", "2d", "1/3", "2/3", 0.9988], ["O", "6i", 0.1751, 0.8249, 0.6771]], "relaxed_in": "r²SCAN", "starting_structure": "a calculated one from the Materials Project"}, "values": {"host_band_gap_eV": 6.66, "stable_charges": null, "transition_levels": [{"charges": "+1/-1", "above_valence_band_eV": null, "below_conduction_band_eV": null}]}, "ground_state": {"method": "r²SCAN", "program": "our DFT code", "energy_above_hull_meV_per_atom": 0, "magnetic_order": "none"}, "notes_on_the_results": {"notes": ["VASP then ran HSE06 on three of the defect's structures and on the perfect cell, with the atoms held. Those are the states that were stable in r²SCAN or might become so, and the hybrid hasn't tested any other charge. The valence-band top is the perfect cell's highest level, moved by r²SCAN's step from its k-point to the true top, and the gap of 6.7 eV is HSE06's by our DFT code.", "As the Fermi level rises through the gap, the defect's charge seems to go from +1 to −1. (+1/−1) isn't settled: at a charge of 0, the study in r²SCAN, with self-interaction taken out, traps its electron, and the hybrid binds it less than that study does, and by under 0.6 eV if at all, on a structure from that study. Whatever that state's energy, the charges +1 and −1 cross 5.47 eV above the valence-band top and 1.19 eV below the conduction-band bottom, so the donor level is at least that deep. The charge of −1 may not be stable at all, since the state at a charge of 0 may lie lower.", "Counting from the valence-band top, the study from r²SCAN's energies, in the same gap, has (+1/0) at 5.38 eV; (0/−1) at 5.49 eV. That study's energy at a charge of 0 isn't plain r²SCAN's, whose self-interaction tends to spread a carrier. The trapped electron's energy is taken from its orbital, as calculated in the same structure without that carrier. Not all of that study's levels are settled.", "At a charge of +1, it has 4 O at 1.51 to 1.56 Å, where Si had 4 O at 1.60 to 1.64 Å. At a charge of −1, it has 3 O at 1.62 Å, where Si had 4 O at 1.60 to 1.64 Å (of which 1 O is now 2.70 Å away), and one O atom has moved 1.6 Å away from the defect's site.", "With self-interaction taken out, the study in r²SCAN traps an electron 1.28 eV from the conduction-band bottom, at a charge of 0. Methods can differ by half an eV or more on such a carrier, even on one structure.", "At a charge of +1 at least one starting structure didn't settle, or rearranged the whole cell, and is left out.", "These further numbers aren't settled. A state at a charge of 0 isn't counted, since a carrier is bound less than in r²SCAN with its self-interaction taken out. If it is counted, then by HSE06's own states, at +1, 0 and −1, the metastable (+1/0) lies 0.17 eV below the conduction-band bottom.", "HSE06 often makes so wide a gap too narrow, by a few tenths of an eV or, in the widest, by over 2 eV, so levels may lie further from one edge or both than is given, and one just inside the true gap may be missed."]}, "run_times": {"this_property": ["Our DFT code, r²SCAN single point (14 atoms, 72 k-points): 6 s on 4 vCPUs (AMD EPYC).", "Our DFT code, HSE06 single point (14 atoms, 36 k-points): 16 s on 16 vCPUs (AMD EPYC).", "Our DFT code, r²SCAN single point with band energies (14 atoms, 108 k-points, bands at 4 k-points): 10 s on 4 vCPUs (AMD EPYC).", "Our DFT code, r²SCAN DFPT Γ-point phonons, permittivity and Born charges with their ground state (14 atoms, 72 k-points, further k-points of its own for the field's response): 21 s on 16 vCPUs (AMD EPYC).", "pydefect, finite-size charge corrections, 20 runs: 2 to 4 s each on 4 vCPUs, summing to 50 s.", "Its runs, timed or not, include those on the perfect crystal, and the semilocal search for the defect's structures."]}}